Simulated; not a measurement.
{"formula": "Mg4Pt2AlSi", "space_group": "P-6m2", "property": "Bader charges", "method": {"name": "r²SCAN, with Bader's analysis of the density", "program": "our DFT code", "known_error": "In our tests on over 100 crystals, our DFT code's and VASP's mean charges of an element differed by 0.01 e in the median, and by about 0.3 e at most, in perchlorates, where our DFT code's match a calculation with all the electrons."}, "notes": ["Sites are numbered by element in the order of the structure's list, and are given only where an element's atoms differ by 0.05 e or more.", "A Bader charge is not an oxidation state: in a salt it's usually smaller, and in an alloy it also counts how the atoms share the space.", "Our own script averages the atoms' charges, and gives any maximum of the density on a bond between two like atoms of a non-metal or metalloid to those atoms.", "Electrons between the atoms, as in an electride, count as an atom's unless the density has a maximum there.", "The values leave out spin–orbit coupling."], "structure": {"cell": {"a": 4.312, "c": 8.58}, "sites": [["Mg", "2g", 0, 0, 0.3307], ["Mg", "2h", "1/3", "2/3", 0.1638], ["Pt", "1a", 0, 0, 0], ["Pt", "1d", "1/3", "2/3", 0.5], ["Al", "1e", "2/3", "1/3", 0], ["Si", "1f", "2/3", "1/3", 0.5]], "relaxed_in": "r²SCAN", "starting_structure": "a calculated one from the Open Quantum Materials Database"}, "values": {"mean_charges_e": {"Mg": 1.56, "Pt": -3.87, "Al": 1.59, "Si": -0.07}, "charges_of_unlike_sites_e": {"Pt1": -4.82, "Pt2": -2.92}, "mean_basin_volumes_Å3": {"Mg": 6.3, "Pt": 41.4, "Al": 9.8, "Si": 20.4}}, "ground_state": {"method": "r²SCAN", "program": "our DFT code", "energy_above_hull_meV_per_atom": 0, "magnetic_order": "none"}, "run_times": {"this_property": ["Our DFT code, r²SCAN single point with Bader charges (8 atoms, 864 k-points): 27 s on 4 vCPUs (AMD EPYC)."]}}